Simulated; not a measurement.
{"formula": "Li4(O2)9", "space_group": "P2_1/c", "property": "relaxed structure and formation energy", "method": {"name": "r²SCAN", "program": "dft", "known_error": "On oxides and halides in our tests, it missed measured formation enthalpies by 0.07 eV per atom and volumes by 1% on average. Its competing phases and elements may have used any of our builds. Put on one zero, their energies agreed within 0.13 meV per atom in nine of ten, but about one magnetic run in fifty ended in another state."}, "notes": ["The hull is built from a list of measured and predicted phases of these elements, in the same method. Most of those were relaxed by a learned potential and then loosely by DFT, which in a few left the potential's cell as it was.", "The formula unit of a net moment is Li₂O₉.", "A label such as Li1 counts that element's sites, in the structure's order.", "The formation energy is relative to bcc Li and O₂ molecules.", "Where the moments lie on non-metals, the gap in r²SCAN can be far narrower than a hybrid functional's.", "r²SCAN can choose the wrong magnetic order, or give one to a crystal that really has none."], "caution": "Some of these results are doubtful; see the notes after them.", "values": {"formation_energy_eV_per_atom": -0.481, "energy_above_hull_meV_per_atom": 93, "cohesive_energy_eV_per_atom": 3.09, "band_gap_eV": 0.19, "gap_is_direct": false, "least_direct_gap_eV": 0.29, "density_g_per_cm3": 1.68, "volume_Å3_per_atom": 14.14, "magnetic_order": "ferromagnetic", "kind_of_order_is_decided_in_this_method": false, "net_moment_μB_per_formula_unit": 7.0, "dimensions_of_bonding": 3, "is_polar": false, "nearest_neighbours_Å": {"O–O": 1.21, "Li–O": 1.94}, "neighbours": {"Li1": "9 O (5 at 1.94 to 2.19 and 4 at 2.77 to 2.87 Å) [2 more O at 3.06 Å]", "Li2": "5 O (4 at 1.94 to 2.06 and 1 at 2.33 Å)", "O1, O2 and O3": "1 O at 1.23 Å and 1 Li at 2.18 to 2.33 Å", "O4, O5 and O6": "1 O at 1.29 to 1.32 Å and 2 Li at 1.94 to 2.06 Å", "O7": "1 O at 1.21 Å and 1 Li at 2.77 Å", "O8": "1 O at 1.21 Å", "O9": "1 O at 1.29 Å and 1 Li at 2.01 Å"}, "shortest_distances_of_other_pairs_Å": {"Li–Li": 3.08}, "lowest_mixture_of_other_formulas": [{"formula": "O2", "space_group": "C2/m", "share_of_atoms": 0.636, "formation_energy_eV_per_atom": -0.028, "structure_is_from": "the Materials Project"}, {"formula": "Li2O2", "space_group": "P6_3/mmc", "share_of_atoms": 0.364, "formation_energy_eV_per_atom": -1.528, "structure_is_from": "the Materials Project"}], "energy_above_that_mixture_meV_per_atom": 93}, "structure": {"cell": {"a": 4.718, "b": 12.468, "c": 11.308, "beta": 110.67}, "sites": [["Li", "4e", 0.0414, 0.1179, 0.1938], ["Li", "4e", 0.2861, 0.5498, 0.0978], ["O", "4e", -0.0723, 0.2148, 0.4844], ["O", "4e", 0.1924, 0.767, 0.9542], ["O", "4e", 0.051, 0.4984, 0.4571], ["O", "4e", 0.1318, 0.0035, 0.4191], ["O", "4e", 0.2751, 0.4557, 0.8487], ["O", "4e", 0.335, 0.6207, 0.2688], ["O", "4e", 0.2349, 0.1839, 0.8022], ["O", "4e", 0.4156, 0.1309, 0.7739], ["O", "4e", 0.4091, 0.1483, 0.148]], "relaxed_in": "r²SCAN", "before_relaxation": {"source": "a guess, made by putting other elements into another crystal's structure, and relaxing or resizing it with learned potentials", "space_group": "P2_1/c", "cell": {"a": 4.928, "b": 10.814, "c": 12.187, "beta": 107.9}, "sites": [["Li", "4e", 0.0901, 0.15, 0.2585], ["Li", "4e", 0.2961, 0.5165, 0.0792], ["O", "4e", 0.0169, 0.1213, 0.5665], ["O", "4e", 0.0672, 0.6667, 0.8549], ["O", "4e", 0.0701, 0.5355, 0.4813], ["O", "4e", 0.2582, 0.0398, 0.4051], ["O", "4e", 0.2823, 0.5366, 0.8271], ["O", "4e", 0.3006, 0.611, 0.2204], ["O", "4e", 0.4077, 0.1958, 0.8876], ["O", "4e", 0.4727, 0.0896, 0.9059], ["O", "4e", 0.4899, 0.1914, 0.255]]}}, "notes_on_the_results": {"notes": ["DFT reaches this structure both by itself and after a learned potential has taken the relaxation's first steps. No distortion of lower symmetry was looked for, except any that an order of spins or orbitals brings, so the crystal may be unstable against one.", "Another state ties with parallel spins, which are shown by convention.", "The crystal's relaxation moved far from the starting structure.", "Through its 9 O, Li1 shares edges with 4 Li, and a corner with 1 Li. Through its 5 O, Li2 shares edges with 3 Li, and a corner with 1 Li (Li–O–Li 165°).", "Another structure of this formula, one built by analogy with a form of Na₂O₉, in space group P2_1/c too, lies 2 meV per atom below the crystal, which counts as a tie, and its volume is about 2% smaller.", "The magnetic order is undecided, since the lowest states are too close to rank with confidence.", "The gap depends on the order: in r²SCAN and on the same k-points, another state, with opposed spins and no net moment, has a gap that is 0.20 eV wider.", "The band gap is indirect, from a point near k = (0.05, 0.03, −0.46) to the zone-boundary point k = (0.5, 0, 0). Both edges of the gap belong to the minority spin. The least direct gap within one spin lies at a point near k = (0.33, 0, −0.11). Here k is in the reciprocal axes of the conventional cell."]}, "run_times": {"relaxation_and_ground_state": ["The learned potential PET-MAD, first guess at the structure, which DFT may not use (44 atoms): 24 s on 4 vCPUs (Intel Xeon).", "r²SCAN single point, 5 runs (44 atoms, spin-polarised): from 37 s (20 k-points) to 62 s (48 k-points, light settings) on 16 vCPUs (AMD EPYC), summing to 3.8 min.", "r²SCAN relaxation, unconverged (44 atoms, 72 k-points, spin-polarised, 30 steps): 5.8 min on 16 vCPUs (AMD EPYC).", "r²SCAN relaxation, 13 runs (spin-polarised): from 26 s (44 atoms, 36 k-points, 2 steps) to 6.5 min (88 atoms, 20 k-points, 16 steps) on 16 vCPUs (AMD EPYC), summing to 29 min.", "r²SCAN single point, 32 runs (light settings): from 11 s (44 atoms, 36 k-points) to 57 s (88 atoms, 3×3×3 k-mesh, spin-polarised) on 16 vCPUs (AMD EPYC), summing to 16 min.", "r²SCAN single point with band energies, 2 runs (44 atoms, 90 k-points, spin-polarised): 57 s (bands at 36 k-points) and 2.3 min (bands at 92 k-points) on 16 vCPUs (AMD EPYC).", "Together these used 16 vCPU-hours."]}}